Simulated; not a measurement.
{"formula": "Rb3NdBi2Se6", "space_group": "C2/m", "property": "refractive index and optical absorption", "method": {"name": "r²SCAN+rVV10 by independent particles, moved to HSE06's gap, without excitons, local fields, phonons or spin–orbit coupling", "program": "Our DFT code (and our DFT code for the ground state's spin–orbit coupling)", "known_error": "We have no test with 4f electrons held in the core, and in our tests on 54 other crystals with direct gaps over 1.2 eV, it missed the refractive index measured below the gap by 3% on average."}, "notes": ["If p, d or f levels of Bi form a band edge, spin–orbit coupling mixes them, which can brighten a weak or forbidden transition, though not one that parity forbids. The 4f electrons of Nd are held in the core, so every transition from or to them is missing, and the real crystal can absorb light below these onsets.", "The onsets share the error of HSE06's gap. In our tests on 56 compounds of Tl, Pb or Bi, HSE06 without spin–orbit coupling missed the measured gap by 0.5 eV on average, and was usually too wide.", "Coordinates of k are in the reciprocal axes of the conventional cell.", "The remaining notes are on the crystal's structure and ground state.", "Nd is calculated as trivalent, with its 4f electrons held in the core, so their moment and levels are left out. Its PAW file is pslibrary's, regenerated with an added f projector that was set by agreement with VASP.", "Without spin–orbit coupling, the gap in r²SCAN+rVV10 of a compound of Pb, Bi or Po can be far wider than the real one, as it is in PbTe and Bi₂Te₃.", "With spin–orbit coupling a gap in r²SCAN+rVV10 is usually too narrow, so it needn't be nearer the real one than the gap without."], "values": {"refractive_index_at_long_wavelengths": 2.69, "electronic_permittivity": 7.22, "refractive_index_at_589_nm": 3.01, "refractive_index_at_589_nm_by_polarisation": {"perpendicular to the ab plane": 2.75, "along b": 3.14, "along a": 3.14}, "birefringence_at_long_wavelengths": 0.241, "birefringence_at_589_nm": 0.385, "abbe_number": null, "onset_of_direct_absorption_at_1_per_μm_eV": 2.94, "onset_above_band_gap_eV": 0.38, "onset_of_direct_absorption_at_10_per_μm_eV": 3.0, "direct_absorption_at_589_nm_per_μm": 0, "efficiency_of_an_ideal_solar_cell_0.5_μm_thick_by_direct_absorption_percent": 5.1}, "structure": {"cell": {"a": 7.464, "b": 12.932, "c": 8.299, "beta": 107.44}, "sites": [["Rb", "2a", 0, 0, 0], ["Rb", "4g", 0, 0.3328, 0], ["Nd", "2d", 0, 0.5, 0.5], ["Bi", "4h", 0, 0.1666, 0.5], ["Se", "4i", 0.2334, 0, 0.7047], ["Se", "8j", 0.2357, 0.3326, 0.7044]], "relaxed_in": "r²SCAN+rVV10", "starting_structure": "a calculated one from the Alexandria database"}, "ground_state": {"method": "r²SCAN+rVV10", "program": "Our DFT code, and our DFT code for spin–orbit coupling", "energy_above_hull_meV_per_atom": 0, "magnetic_order_without_4f_moments": "none"}, "notes_on_the_results": {"notes": ["Every transition is moved up by 0.29 eV, which makes the least direct gap 2.60 eV, as in HSE06. The band gap in HSE06 is 2.56 eV, and without phonons nothing is absorbed between the two.", "The transition across r²SCAN+rVV10's least direct gap, at the zone-boundary point k = (0, 0, 0.5), is forbidden or nearly so: its Kane energy 2|p|²/m is under 0.01 eV. The first transition at that point whose mean Kane energy is 1 eV or more lies 0.66 eV higher.", "Direct absorption that is under 1 per μm, but can still matter in a thick piece, begins at the least direct gap of 2.60 eV.", "The polarisations' onsets lie close together: their spread, from where one reaches 1 per μm to where all do, is 0.01 eV.", "Up to 10 eV, the mean ε₂, smoothed by 0.1 eV, has peaks of 16 at 3.7 eV, 6.9 at 6.5 eV and 2.6 at 9.8 eV.", "The mean index rises by 0.3460 from 656 to 486 nm, for an Abbe number of 5.8, which doesn't count, since the crystal absorbs at or near those wavelengths.", "The mean indices, the absorption, its onsets and the efficiency are from n and k averaged over the three principal polarisations, whose permittivities are the eigenvalues of the complex tensor. The electronic permittivity is the mean of those eigenvalues in the static limit, and so needn't be the mean index squared.", "Sunlight (AM1.5G) offers 5.5 mA/cm² above the band gap of 2.56 eV, of which a film 500 nm thick on a mirror, with no reflection at its front, absorbs 2.5. With only the radiative loss of a perfect absorber with that gap, a film's efficiency would be 5.1%.", "Spin–orbit coupling, which is left out, narrows the least direct gap by an estimated 0.57 eV, and may move the onsets by as much. The absorption at 589 nm could then be much stronger. A solar cell's efficiency could be far from this one. That estimate is from r²SCAN's gaps with and without the coupling, in our DFT code.", "The remaining notes are on the crystal's structure and ground state.", "The earlier builds can't add it with PAW files that hold 4f electrons in the core. The two runs' gaps are 1.70 eV with the coupling and 2.28 eV without it, and the gap that is given adds that change to the ground state's own."]}, "run_times": {"this_property": ["Our DFT code, HSE06 single point with band energies (12 atoms, 3×3×3 k-mesh, bands at 6 k-points): 3.3 min on 16 vCPUs (Intel Xeon).", "Our DFT code, r²SCAN+rVV10 single point with independent-particle optics (12 atoms, 48 k-points, 154 bands, k·p interpolation between the k-points): 2.1 min on 4 vCPUs (Intel Xeon).", "Our DFT code, r²SCAN+rVV10 single point with independent-particle optics (12 atoms, 48 k-points, 1 k-point for the optics, 29 empty bands): 90 s on 4 vCPUs (Intel Xeon).", "Together these used 67 vCPU-minutes."]}}